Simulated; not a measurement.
{"formula": "K3AlTe3", "space_group": "P2_1/c", "property": "Bader charges", "method": {"name": "r²SCAN+rVV10, with Bader's analysis of the density", "program": "our DFT code", "known_error": "In our tests on over 100 crystals, our DFT code's and VASP's mean charges of an element differed by 0.01 e in the median, and by about 0.3 e at most, in perchlorates, where our DFT code's match a calculation with all the electrons."}, "notes": ["A Bader charge is not an oxidation state: in a salt it's usually smaller, and in an alloy it also counts how the atoms share the space.", "Our own script averages the atoms' charges, and gives any maximum of the density on a bond between two like atoms of a non-metal or metalloid to those atoms.", "The values leave out spin–orbit coupling.", "The remaining notes are on the crystal's structure and ground state.", "The gap in r²SCAN+rVV10 is typically 20 to 30% too narrow, by our tests."], "values": {"mean_charges_e": {"K": 0.8, "Al": 1.98, "Te": -1.46}, "mean_basin_volumes_Å3": {"K": 23.9, "Al": 8.2, "Te": 59.5}}, "structure": {"cell": {"a": 8.586, "b": 13.561, "c": 11.178, "beta": 127.41}, "sites": [["K", "4e", 0.1342, 0.1161, 0.4762], ["K", "4e", 0.1623, 0.0937, 0.8965], ["K", "4e", 0.3761, 0.6855, 0.5849], ["Al", "4e", 0.4357, 0.0639, 0.3369], ["Te", "4e", 0.1416, 0.1857, 0.1838], ["Te", "4e", 0.3366, 0.6133, 0.87], ["Te", "4e", 0.3661, 0.5574, 0.2677]], "relaxed_in": "r²SCAN+rVV10", "starting_structure": "a calculated one from the Materials Project"}, "ground_state": {"method": "r²SCAN+rVV10", "program": "our DFT code", "energy_above_hull_meV_per_atom": 0, "magnetic_order": "none"}, "run_times": {"this_property": ["Our DFT code, r²SCAN+rVV10 single point with Bader charges (28 atoms, 48 k-points): 35 s on 16 vCPUs (AMD EPYC)."]}}